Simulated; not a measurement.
{"formula": "Sr2InSbP", "space_group": "P2_1/m", "property": "plasma frequency and Fermi velocity", "method": {"name": "r²SCAN+rVV10", "program": "The DFT code and BoltzTraP2 26.3.1", "known_error": "In our tests on 28 metals, its plasma frequencies missed the measured ones by 13% in the median and were mostly too high, most of all in the magnets Fe and FeSn, at 1.7 and 2.6 times the measured."}, "notes": ["BoltzTraP2 interpolated the bands from 189 irreducible k-points. The sums over the Fermi surface are at 300 K, without spin–orbit coupling. The plasma frequency is Drude's, unscreened. All electrons are taken to have one mean free path λ, which isn't calculated. Correlations that make electrons heavier are left out."], "structure": {"cell": {"a": 8.001, "b": 4.403, "c": 9.678, "beta": 107.35}, "sites": [["Sr", "2e", 0.1932, 0.25, 0.462], ["Sr", "2e", 0.1947, 0.25, 0.8958], ["In", "2e", 0.4942, 0.25, 0.2982], ["Sb", "2e", 0.7389, 0.25, 0.8195], ["P", "2e", 0.8127, 0.25, 0.3175]], "relaxed_in": "r²SCAN+rVV10", "starting_structure": "a calculated one from the Alexandria database"}, "values": {"plasma_frequency_eV": 1.94, "rms_fermi_velocity_1e5_m_per_s": 3.33, "resistivity_times_mean_free_path_1e-16_ohm_m2": 46.8, "lowest_plasma_frequency_eV": 1.56, "highest_plasma_frequency_eV": 2.23, "resistivity_times_mean_free_path_along_best_axis_1e-16_ohm_m2": 35.3, "resistivity_times_mean_free_path_along_worst_axis_1e-16_ohm_m2": 67.6}, "ground_state": {"method": "r²SCAN+rVV10", "program": "dft", "energy_above_hull_meV_per_atom": 121, "magnetic_order": "none"}, "notes_on_the_results": {"notes": ["The plasma frequency is 2.23 eV at 22° from the normal to the bc plane, 1.97 along b and 1.56 at 11° from [10−1], with a root mean square of 1.94. On their own k-mesh, these sums have 0.42 states per eV and atom at the Fermi level.", "The resistivity times λ is 35.3 × 10⁻¹⁶ Ω m² at 19° from the normal to the bc plane, 47.7 along b and 67.6 at 19° from c, with a harmonic mean of 46.8."]}, "run_times": {"this_property": ["r²SCAN+rVV10 single point with band energies, 3 runs (10 atoms, 144 k-points): from 12 s (bands at 72 k-points) to 24 s (bands at 320 k-points) on 16 vCPUs (AMD EPYC), summing to 52 s.", "BoltzTraP2, band interpolation and Boltzmann transport, 2 runs (10 atoms, 3 bands): 2 s (72 irreducible k-points) and 2 s (189 irreducible k-points) on 4 vCPUs (AMD EPYC).", "Together these used 14 vCPU-minutes."]}}